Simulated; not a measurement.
{"formula": "LaY3Mg", "space_group": "C2/m", "property": "orbital make-up of the electronic states", "method": {"name": "r²SCAN, with Löwdin's projections of the states", "program": "our DFT code", "known_error": "In our tests on 61 crystals, our DFT code and VASP agreed within 0.05 eV on a centre and 1 point on a share nine times in ten, but another choice of orbitals often changes a share by 10 to 60% of itself, and typically moves a centre by 0.1 eV, or by 0.3 for an early metal's d and 0.7 for a metal's p."}, "notes": ["Our DFT code projects the states on free atoms' orbitals, made orthogonal by Löwdin's method, and our own script averages over energy, so counts and shares are approximate.", "A shell's centre is the mean energy of the middle 80% of its filled states, over all its element's atoms, and its marks are the means around their 10% and 90% points. Its count includes its share of the bonds, so a formally empty shell has one too.", "Energies are from the Fermi level, and states are counted down to −12 eV, or −17 for La 5d and Y 4d. A shell may have gaps between its marks, so its centre is a mean and needn't be a level. Weight in a distant band can pull a mark far out, and the centre too.", "Densities of states are of both spins, and are converged to about 5%, except beside narrow peaks and in dips. Those at the Fermi level are averaged over about 0.1 eV, so beside a steep edge they take in its tail.", "The rest of the states lies in shells that aren't named, such as most elements' outer s, or in no orbital, as between the atoms. Most metals' empty p shells aren't projected on, so their neighbours' counts and shares take in part of that weight.", "The d shells of La and Y are wide enough to take in part of the neighbours' states, so their weight in the filled states and at the Fermi level can be too high.", "The f shell of La is empty in the free atom, so its count is mixed in from other states, and its weight in the filled states and at the Fermi level depends much on the projection.", "The remaining notes are on the crystal's structure and ground state.", "r²SCAN can give a metal moments that are too large, or that the real one lacks, and can choose the wrong order."], "values": {"filled_shells": {"La 5d": {"electrons_per_atom": 2.5, "centre_eV": -1.08, "lower_mark_eV": -2.3, "upper_mark_eV": -0.3}, "La 4f": {"electrons_per_atom": 0.1, "centre_eV": -0.58, "lower_mark_eV": -1.5, "upper_mark_eV": -0.1}, "Y 4d": {"electrons_per_atom": 2.1, "centre_eV": -0.95, "lower_mark_eV": -2.2, "upper_mark_eV": -0.2}}, "states_at_the_fermi_level_per_eV_per_atom": 0.85, "mean_states_per_eV_per_atom_in_ranges_from_the_fermi_level": {"−1.5 to 0 eV": 1.1, "−0.3 to 0 eV": 0.95, "0 to 0.3 eV": 0.93, "0 to 1.5 eV": 1.26}, "shares_at_the_fermi_level_percent": {"Y 4d": 61, "La 5d": 19, "La 4f": 3, "the rest": 17}, "states_at_the_fermi_level_per_eV_per_atom_of_its_element": {"La 5d": 0.81, "La 4f": 0.11, "Y 4d": 0.87}}, "structure": {"cell": {"a": 13.328, "b": 3.788, "c": 12.9, "beta": 93.27}, "sites": [["La", "4i", 0.2344, 0, 0.2523], ["Y", "4i", 0.0347, 0, 0.6871], ["Y", "4i", 0.1443, 0, 0.9514], ["Y", "4i", 0.3641, 0, 0.5208], ["Mg", "4i", 0.4512, 0, 0.873]], "relaxed_in": "r²SCAN", "starting_structure": "a calculated one from the Alexandria database"}, "ground_state": {"method": "r²SCAN", "program": "our DFT code", "energy_above_hull_meV_per_atom": 31, "magnetic_order": "antiferromagnetic"}, "notes_on_the_results": {"notes": ["Within 1.5 eV of the Fermi level the density of states, per eV and atom and averaged over about 0.1 eV, is highest (1.90) at the upper end of that range. Within 1.5 eV of the Fermi level it is lowest (0.79) at the lower end of that range."]}, "run_times": {"this_property": ["Our DFT code, r²SCAN single point with density of states (20 atoms, 81 k-points, 425-point k-mesh for the density of states, spin-polarised): 2.7 min on 16 vCPUs (AMD EPYC)."]}}